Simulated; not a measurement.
{"formula": "CsYbCl3", "space_group": "Pm-3m", "property": "electronic permittivity and Born charges", "method": {"name": "HSE06 perturbation theory, with the ions held, on the structure from r²SCAN+rVV10", "program": "dft", "known_error": "In our tests of HSE06 on 19 crystals without moments, the electronic permittivity was typically 2% from the measured one, and at worst 35% too low."}, "notes": ["The indices and the reflectance, at normal incidence, hold well below the gap and above the vibrations, and the polarisability is by Clausius and Mossotti's relation.", "Tensors have x along a and y in the plane of a and b, and a Born tensor is that of the atom at its site's listed position, with a row for each direction of the field.", "The structure's stability wasn't tested in HSE06.", "The remaining notes are on the crystal's structure and ground state.", "r²SCAN binds trivalent Yb too weakly, by about 0.6 eV for each Yb atom beyond its usual error, and divalent YbCl₂ by 0.4, in our tests against measurement.", "r²SCAN puts ytterbium's filled 4f states too high, so the real gap may be much wider than r²SCAN's.", "With spin–orbit coupling a gap in r²SCAN+rVV10 is usually too narrow, so it needn't be nearer the real one than the gap without."], "caution": "Some of these results are doubtful; see the notes after them.", "values": {"electronic_permittivity": 2.82, "refractive_index": 1.68, "principal_refractive_indices": [1.678, 1.678, 1.678], "birefringence": 0.0, "reflectance_below_the_gap": 0.064, "electronic_polarisability_Å3_per_formula_unit": 13.9, "electronic_permittivity_tensor": [[2.82, 0, 0], [0, 2.82, 0], [0, 0, 2.82]], "born_charges_e": [{"site": "Cs", "mean": 1.34}, {"site": "Yb", "mean": 2.39}, {"site": "Cl", "mean": -1.24, "tensor": [[-1.89, 0, 0], [0, -0.92, 0], [0, 0, -0.92]]}]}, "structure": {"cell": {"a": 5.361}, "sites": [["Cs", "1a", 0, 0, 0], ["Yb", "1b", 0.5, 0.5, 0.5], ["Cl", "3c", 0, 0.5, 0.5]], "relaxed_in": "r²SCAN+rVV10", "starting_structure": "a calculated one from the Materials Project"}, "ground_state": {"method": "r²SCAN+rVV10", "program": "dft", "energy_above_hull_meV_per_atom": 0, "magnetic_order": "none"}, "notes_on_the_results": {"notes": ["Where the gap without exact exchange is narrow or closed, as it is here, HSE06's electronic permittivity can be far off.", "Spin–orbit coupling more than halves the gap in r²SCAN+rVV10, so these values, which leave it out, may be far off."]}, "run_times": {"this_property": ["HSE06 single point (5 atoms, 54 k-points): 19 s on 16 vCPUs (AMD EPYC).", "HSE06 DFPT permittivity and Born charges with their ground state (5 atoms, 54 k-points, 96-point k-mesh for the field's response in a reduced basis, 360-point k-mesh for the sum of the electric susceptibility, 3×3×3 k-mesh for the exact exchange in that response): 6.4 min on 16 vCPUs (AMD EPYC).", "Together these used 1.8 vCPU-hours."]}}